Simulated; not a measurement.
{"molecule": "BCl(OH)2", "what": "How chlorodihydroxyborane ionises, takes up an electron and breaks into ions, in the gas", "formula": "H2BClO2", "ligands": {"OH": "hydroxo"}, "about": "Each species is calculated as one molecule in vacuum, in its lowest form found. Molecules are chosen to fill series, and some have never been made.", "series": ["The ions of MCl(OH)2, in the gas", "The ions of B(OH)2X, in the gas", "The ions of BClX2, in the gas", "The ions of BCl₃₋ₙ(OH)ₙ, in the gas", "The ions of BCl(OH)ₙ, in the gas", "Ions by the loss of Cl from MCl(OH)2, in the gas", "Ions by the loss of X from B(OH)2X, in the gas", "Ions by the loss of Cl from BClX2, in the gas", "Ions by the loss of Cl from BCl₃₋ₙ(OH)ₙ, in the gas", "Ions by the loss of Cl from BCl(OH)ₙ, in the gas", "Ions by the loss of OH from MCl(OH)2, in the gas", "Ions by the loss of OH from B(OH)2X, in the gas", "Ions by the loss of X from BClX2, in the gas", "Ions by the loss of OH from BCl₃₋ₙ(OH)ₙ, in the gas"], "method": {"program": "PySCF 2.15.1, with density fitting. Our own code converges most of its orbitals, by direct minimisation, moves the atoms, and does some of its sums in a faster order.", "structures": "Relaxed in ωB97X-D3(BJ) and def2-TZVP (def2-SVP on C and H past 12 atoms), with core potentials beyond Kr, and with diffuse s and p functions for an anion. Differences of its forces gave the harmonic vibrations. Hirshfeld's charges and spins rest on spherical, spin-restricted Hartree–Fock atoms in their ground configurations, with fractional fillings.", "search": "A neutral's shapes, conformers and spins were searched with the learned potential OrbMol-v2, and then with DFT. Each ion was relaxed in its likely spins, first in def2-SVP, from the neutral's structure, from forms that the potential proposed and, with up to 8 atoms, from stretched and bent ones. It's the lowest form that any start reached, even if its bonds changed. Other isomers weren't searched for, and may lie lower.", "energies": "Differences of single points on those structures, with all electrons and scalar relativity (X2C), in x2c-TZVPPall with diffuse s, p and d functions (on H, x2c-TZVPall with a diffuse s). Each electronic state is the lowest found in ωB97X-D3(BJ), and the other methods start from it. Open shells are unrestricted, and so is a singlet where that was found to lower it. The main method is ωB97M-V, whose VV10 term is added after convergence, and B2GP-PLYP is a double hybrid. Each species has the spin that is lowest in ωB97M-V, unless all three other functionals put another lower. PBE0, and r²SCAN more so, tend to spread a hole or an extra electron too widely, which makes such ions too stable. An anion counts only if it holds its electron, in ωB97M-V and at its own structure, since the energy of one that doesn't depends on the basis.", "CCSD(T)": "On BHandHLYP's determinant of the same state, in x2c-QZVPPall with diffuse s to f functions (on H, x2c-TZVPPall with diffuse s and p). The empty orbitals are cut to the natural ones with fillings over about 10⁻⁴, and MP2 adds the rest. The valence is correlated, with the outer core of groups 1 to 12 and the filled d shell of groups 13 and 14. It isn't extrapolated to a complete basis.", "shared_terms": "Every method's value includes the same spin–orbit shift, from two-component X2C with Boettger's screening, in a split-valence basis, with 30% exact and 70% non-collinear Slater exchange, whose spin part is scaled where a transition metal's spin would otherwise change. In tests that scaling itself lowered a state by up to 0.14 eV (2% of an ionisation energy), and which states had it isn't recorded. The shift can also miss much of a degenerate level's lowering, which matters most in small radicals of heavy metals. Adiabatic values and thresholds are for 0 K, with the same unscaled zero-point energies. Vertical ones have none. An affinity is positive where the anion lies below the neutral.", "neutrals_whose_search_was_refined_in_PBE0-D3(BJ)_in_dft": ["BCl(OH)2", "B(OH)2", "BCl(OH)", "OH"]}, "checks_against_measurements": ["On 58 measured vertical ionisation energies of main-group molecules (all closed-shell, and mostly halides, hydrides and organics), ωB97M-V is off by a mean of 0.14 eV (1.3%), which passes the limit of 3% that was set beforehand, as do its trends. It had no case like this one, so this counts as unchecked.", "On 34 measured adiabatic ionisation energies of main-group molecules (mostly small hydrides, halides and alkyls, and none of Ga, In, Sn or Zn), ωB97M-V is off by a mean of 0.16 eV (1.6%), which passes the limit of 3% that was set beforehand, as do its trends. It had no case like this one, so this counts as unchecked.", "On 16 measured thresholds of dissociative ionisation (of halomethanes, three hydrides and three carbonyls), ωB97M-V is off by a mean of 0.25 eV (2.1%), which passes the limit of 3% that was set beforehand, as do its trends. It had no case like this one, so this counts as unchecked.", "Vertical affinities and the other thresholds have no check of their own."], "check_of_the_search": "120 of these molecules, of up to 25 atoms, were drawn at random and calculated again from other starts, with twice the search. Of 63 main-group ones, 59 kept their ionisation energies and adiabatic affinity within 0.05 eV (about 0.5% of an ionisation energy), and in 1 a value changed by over 0.2 eV or only one search found the ion. Of 57 with a transition metal, 54 kept their ionisation energies and adiabatic affinity within 0.05 eV (about 0.5% of an ionisation energy), and in none a value changed by over 0.2 eV or only one search found the ion.", "check_in_a_second_code": "Psi4 1.11 repeated ωB97M-V's single points for 56 small molecules drawn at random, from its own first guess and with no search for the electronic state. Of 99 adiabatic ionisation energies and affinities, 88 agree within 0.02 eV (about 0.2% of an ionisation energy, or 1% of an affinity), and 9 differ by over 0.1 eV. In 8 of those Psi4's total energies are the higher, as they would be if it stopped in a higher state. The median difference is 0.3 meV. ", "ionisation": {"vertical_ionisation_energy": {"eV": {"ωB97M-V": 12.07, "PBE0-D3(BJ)": 11.89, "r²SCAN-D4": 11.61, "B2GP-PLYP-D3(BJ)": 12.07, "CCSD(T)": 12.15}, "agreement": "They agree on its sign, and span 0.54 eV (4% of ωB97M-V's).", "of_which_eV": {"spin–orbit": -0.01}}, "adiabatic_ionisation_energy": {"eV": {"ωB97M-V": 11.38, "PBE0-D3(BJ)": 11.33, "r²SCAN-D4": 11.3, "B2GP-PLYP-D3(BJ)": 11.36, "CCSD(T)": 11.46}, "agreement": "They agree on its sign, and span 0.16 eV (1% of ωB97M-V's).", "of_which_eV": {"zero-point": -0.07, "spin–orbit": -0.01}}, "the_ion's_relaxation_from_the_neutral's_structure_in_ωB97M-V_eV": -0.62, "the_orbital_that_is_emptied_in_ωB97M-V": {"percent_on": {"Cl 3p": 83, "O 2p": 16}, "rms_radius_Å": 1.5, "without_that_electron_it_is_a": "doublet"}}, "attachment": {"notes": ["At the neutral's structure, BCl(OH)2⁻ isn't bound in these calculations, so no vertical affinity is given.", "No form of BCl(OH)2⁻ was found that holds its electron and lies less than 1 eV above BCl(OH)2, in ωB97X-D3(BJ) and without zero-point energy."]}, "breaking": {"a_threshold_is": "The least energy that an electron has to bring, for two parts at rest in their lowest forms. An ion can appear later than that, since no barrier or rate of breaking is calculated, and attachment happens only at the molecule's resonances, which aren't calculated either. A negative threshold means that the step gives out energy. To break a bond into neutrals or an ion pair, an electron usually has to excite the molecule first, which can take several eV more than the energy given. Only the breaks that are listed were calculated, and another, such as one within a ligand or the loss of H2 or HX, may need less.", "breaks": [{"parts": [{"species": "B(OH)2", "name": "dihydroxoboron", "spins": {"B(OH)2": "doublet", "B(OH)2⁺": "singlet", "B(OH)2⁻": "singlet"}, "in_ωB97M-V_eV": {"adiabatic ionisation energy": 6.64, "adiabatic electron affinity": 0.56}}, {"species": "Cl", "name": "chlorine atom", "spins": {"Cl": "doublet", "Cl⁺": "triplet", "Cl⁻": "singlet"}, "in_ωB97M-V_eV": {"adiabatic ionisation energy": 12.99, "adiabatic electron affinity": 3.59}}], "thresholds": [{"bond dissociation energy at 0 K": "BCl(OH)2 → B(OH)2 + Cl", "eV": {"ωB97M-V": 5.29, "PBE0-D3(BJ)": 5.15, "r²SCAN-D4": 5.1, "B2GP-PLYP-D3(BJ)": 5.13, "CCSD(T)": 5.19}, "agreement": "They agree on its sign, and span 0.19 eV (4% of ωB97M-V's).", "of_which_eV": {"zero-point": -0.11, "spin–orbit": -0.04}}, {"dissociative ionisation": "e⁻ + BCl(OH)2 → B(OH)2⁺ + Cl + 2 e⁻", "eV": {"ωB97M-V": 11.93, "PBE0-D3(BJ)": 12.0, "r²SCAN-D4": 12.02, "B2GP-PLYP-D3(BJ)": 11.88, "CCSD(T)": 12.0}, "agreement": "They agree on its sign, and span 0.14 eV (1% of ωB97M-V's).", "of_which_eV": {"zero-point": -0.15, "spin–orbit": -0.04}, "dissociation_energy_of_BCl(OH)2⁺_into_these_in_ωB97M-V_eV": 0.55}, {"dissociative ionisation": "e⁻ + BCl(OH)2 → B(OH)2 + Cl⁺ + 2 e⁻", "eV": {"ωB97M-V": 18.28, "PBE0-D3(BJ)": 18.12, "r²SCAN-D4": 18.13, "B2GP-PLYP-D3(BJ)": 18.02, "CCSD(T)": 18.09}, "agreement": "They agree on its sign, and span 0.26 eV (1% of ωB97M-V's).", "of_which_eV": {"zero-point": -0.11, "spin–orbit": -0.01}, "dissociation_energy_of_BCl(OH)2⁺_into_these_in_ωB97M-V_eV": 6.9}, {"dissociative attachment": "e⁻ + BCl(OH)2 → B(OH)2⁻ + Cl", "eV": {"ωB97M-V": 4.73, "PBE0-D3(BJ)": 4.81, "r²SCAN-D4": 4.83, "B2GP-PLYP-D3(BJ)": 4.73, "CCSD(T)": 4.63}, "agreement": "They agree on its sign, and span 0.20 eV (4% of ωB97M-V's).", "of_which_eV": {"zero-point": -0.13, "spin–orbit": -0.04}}, {"dissociative attachment": "e⁻ + BCl(OH)2 → B(OH)2 + Cl⁻", "eV": {"ωB97M-V": 1.71, "PBE0-D3(BJ)": 1.63, "r²SCAN-D4": 1.53, "B2GP-PLYP-D3(BJ)": 1.62, "CCSD(T)": 1.67}, "agreement": "They agree on its sign, and span 0.18 eV (11% of ωB97M-V's).", "of_which_eV": {"zero-point": -0.11, "spin–orbit": 0.0}}, {"ion pair": "e⁻ + BCl(OH)2 → B(OH)2⁺ + Cl⁻ + e⁻", "eV": {"ωB97M-V": 8.34, "PBE0-D3(BJ)": 8.48, "r²SCAN-D4": 8.45, "B2GP-PLYP-D3(BJ)": 8.37, "CCSD(T)": 8.48}, "agreement": "They agree on its sign, and span 0.14 eV (2% of ωB97M-V's).", "of_which_eV": {"zero-point": -0.15, "spin–orbit": 0.0}}]}, {"parts": [{"species": "BCl(OH)", "name": "chloro(hydroxo)boron", "spins": {"BCl(OH)": "doublet", "BCl(OH)⁺": "singlet", "BCl(OH)⁻": "singlet"}, "in_ωB97M-V_eV": {"adiabatic ionisation energy": 6.92, "adiabatic electron affinity, to BCl(OH)⁻ (as loosely held pieces)": 2.08}, "notes": ["BCl(OH)⁻ has 1 stretched or broken B–Cl bond (3.95 Å). Without the long bond, its pieces are BOH (Hirshfeld charge -0.41) and Cl (Hirshfeld charge -0.59).", "In the search's def2-SVP, the lowest form with the neutral's bonds is a singlet 1.1 eV higher, which may not be a minimum."]}, {"species": "OH", "name": "hydroxyl radical", "spins": {"OH": "doublet", "OH⁺": "triplet", "OH⁻": "singlet"}, "in_ωB97M-V_eV": {"adiabatic ionisation energy": 12.98, "adiabatic electron affinity": 1.7}}], "thresholds": [{"bond dissociation energy at 0 K": "BCl(OH)2 → BCl(OH) + OH", "eV": {"ωB97M-V": 6.34, "PBE0-D3(BJ)": 6.12, "r²SCAN-D4": 6.04, "B2GP-PLYP-D3(BJ)": 6.23, "CCSD(T)": 6.29}, "agreement": "They agree on its sign, and span 0.30 eV (5% of ωB97M-V's).", "of_which_eV": {"zero-point": -0.25, "spin–orbit": 0.0}}, {"dissociative ionisation": "e⁻ + BCl(OH)2 → BCl(OH)⁺ + OH + 2 e⁻", "eV": {"ωB97M-V": 13.26, "PBE0-D3(BJ)": 13.27, "r²SCAN-D4": 13.24, "B2GP-PLYP-D3(BJ)": 13.25, "CCSD(T)": 13.37}, "agreement": "They agree on its sign, and span 0.13 eV (1% of ωB97M-V's).", "of_which_eV": {"zero-point": -0.26, "spin–orbit": 0.0}, "dissociation_energy_of_BCl(OH)2⁺_into_these_in_ωB97M-V_eV": 1.88}, {"dissociative ionisation": "e⁻ + BCl(OH)2 → BCl(OH) + OH⁺ + 2 e⁻", "eV": {"ωB97M-V": 19.32, "PBE0-D3(BJ)": 19.07, "r²SCAN-D4": 19.03, "B2GP-PLYP-D3(BJ)": 19.16, "CCSD(T)": 19.21}, "agreement": "They agree on its sign, and span 0.29 eV (2% of ωB97M-V's).", "of_which_eV": {"zero-point": -0.29, "spin–orbit": 0.0}, "dissociation_energy_of_BCl(OH)2⁺_into_these_in_ωB97M-V_eV": 7.94}, {"dissociative attachment": "e⁻ + BCl(OH)2 → BCl(OH)⁻ (as loosely held pieces) + OH", "eV": {"ωB97M-V": 4.26, "PBE0-D3(BJ)": 4.37, "r²SCAN-D4": 4.31, "B2GP-PLYP-D3(BJ)": 4.32, "CCSD(T)": 4.26}, "agreement": "They agree on its sign, and span 0.11 eV (3% of ωB97M-V's).", "of_which_eV": {"zero-point": -0.4, "spin–orbit": 0.0}}, {"dissociative attachment": "e⁻ + BCl(OH)2 → BCl(OH) + OH⁻", "eV": {"ωB97M-V": 4.64, "PBE0-D3(BJ)": 4.54, "r²SCAN-D4": 4.42, "B2GP-PLYP-D3(BJ)": 4.49, "CCSD(T)": 4.51}, "agreement": "They agree on its sign, and span 0.22 eV (5% of ωB97M-V's).", "of_which_eV": {"zero-point": -0.24, "spin–orbit": 0.0}}, {"ion pair": "e⁻ + BCl(OH)2 → BCl(OH)⁺ + OH⁻ + e⁻", "eV": {"ωB97M-V": 11.56, "PBE0-D3(BJ)": 11.69, "r²SCAN-D4": 11.63, "B2GP-PLYP-D3(BJ)": 11.51, "CCSD(T)": 11.59}, "agreement": "They agree on its sign, and span 0.18 eV (2% of ωB97M-V's).", "of_which_eV": {"zero-point": -0.26, "spin–orbit": 0.0}}]}], "notes": ["In ωB97M-V the lowest dissociative ionisation here is e⁻ + BCl(OH)2 → B(OH)2⁺ + Cl + 2 e⁻, at 11.93 eV. It's the lowest in the other methods too.", "In ωB97M-V the lowest dissociative attachment here is e⁻ + BCl(OH)2 → B(OH)2 + Cl⁻, at 1.71 eV. It's the lowest in the other methods too."]}, "structures": [{"species": "BCl(OH)2", "spin": "singlet", "in_ωB97X-D3(BJ)": {"parts": [{"part": "B", "count": 1, "Hirshfeld_charge_e": 0.27}, {"part": "Cl", "count": 1, "distances_Å": {"B–Cl": 1.792}, "Hirshfeld_charge_e": -0.13}, {"part": "OH", "count": 2, "distances_Å": {"B–O": 1.354}, "Hirshfeld_charge_e": -0.07}], "angles_degrees": {"Cl–B–O": [120], "O–B–O": [119]}, "zero_point_energy_eV": 0.97, "harmonic_wavenumbers_cm⁻¹": "338 403 482 559 594 656 1008 1010 1270 1502 3910 3914", "atoms_Å": "B 0.000 0.000 0.000; Cl -0.962 -0.672 -1.354; O 0.443 1.279 -0.040; H 0.191 1.746 -0.841; O 0.292 -0.763 1.079; H -0.062 -1.654 1.025"}}, {"species": "BCl(OH)2⁺", "spin": "doublet", "⟨S²⟩_in_ωB97M-V": 0.75, "starts_relaxed": {"by the learned potential": 26, "by DFT": 8}, "in_ωB97X-D3(BJ)": {"parts": [{"part": "B", "count": 1, "Hirshfeld_charge_e": 0.4, "Hirshfeld_spin": 0.02}, {"part": "Cl", "count": 1, "distances_Å": {"B–Cl": 1.962}, "Hirshfeld_charge_e": 0.5, "Hirshfeld_spin": 0.94}, {"part": "OH", "count": 2, "distances_Å": {"B–O": 1.31}, "Hirshfeld_charge_e": 0.05, "Hirshfeld_spin": 0.02}], "angles_degrees": {"Cl–B–O": [107], "O–B–O": [147]}, "zero_point_energy_eV": 0.897, "harmonic_wavenumbers_cm⁻¹": "200 320 322 402 490 550 792 879 1137 1721 3824 3836", "atoms_Å": "B 0.000 0.000 0.000; Cl -1.159 -1.285 0.923; O 1.225 -0.447 0.125; H 2.001 -0.001 -0.240; O -0.785 0.936 -0.475; H -0.469 1.699 -0.977"}}], "run_times": ["ωB97X-D3(BJ) relaxations of a neutral species, with its vibrations, and its single points in four functionals and with spin–orbit coupling, and its ions at that structure, its Hartree–Fock orbitals and its dipole in small fields, in PySCF, 5 runs (1 to 6 atoms): 20 to 184 s each on 4 vCPUs (AMD EPYC).", "CCSD(T) in a quadruple-zeta basis, in PySCF, 2 runs (6 atoms): 104 to 164 s each on 8 vCPUs (AMD EPYC).", "search over the ions' shapes, conformers and spins, with the learned potential OrbMol-v2, 3 runs (4 to 6 atoms): 27 to 41 s each on 4 vCPUs (AMD EPYC, Intel Xeon).", "ωB97X-D3(BJ) relaxations of a cation, with its vibrations, and its single points in four functionals and with spin–orbit coupling, in PySCF, 5 runs (1 to 6 atoms): 14 to 355 s each on 4 vCPUs (AMD EPYC).", "ωB97X-D3(BJ) relaxations of an anion, in PySCF (6 atoms): 238 s on 4 vCPUs (AMD EPYC).", "CCSD(T) in a quadruple-zeta basis, in PySCF, 12 runs (1 to 5 atoms): 6 to 98 s each on 4 vCPUs (AMD EPYC).", "ωB97X-D3(BJ) relaxations of an anion, with its vibrations, and its single points in four functionals and with spin–orbit coupling, in PySCF, 4 runs (1 to 5 atoms): 13 to 198 s each on 4 vCPUs (AMD EPYC)."]}